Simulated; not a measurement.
{"material": "amorphous SiO₂/largely crystalline HfO₂ with an oxide layer of Ga, at 3.6×10¹⁴ cations/cm²", "family": "thinner and thicker dipole layers between amorphous silica and largely crystalline hafnia", "design": {"dopant": "Ga", "codopant": null, "share": 50, "cations": 4}, "added_cations_1e14_per_cm2": {"Ga": 3.63}, "method": "Learned potentials made this structure. NEP89 quenched the two films, and PET-MAD relaxed them, and then, with every mass set to 25 u, melted the middle of the stack at 5000 K, held it at 3200 K for 4.5 ps, cooled it to 1400 K in 9 ps and then to 100 K, and relaxed it. r²SCAN at 500 eV (PAW, Γ point, dipole correction) then relaxed it for up to 12 steps, towards 0.12 eV/Å. Atoms tagged 0 stayed where the potentials put them, and those tagged 2 moved as one body. The undoped stacks' and crystalline oxides' values were calculated beforehand in the DFT code, with the same PAW files. A threshold shift is the vacuum step of a blank, which is the same stack with a layer of HfO₂, less this stack's. The blank's layer has as many cations as this one. What HSE06 adds to the blank is taken from a blank with eight. No cell was tested for whether bonds still join the silica to the hafnia.", "check_against_measurements": "At this dose the method failed its check. With La, Al and Y, mean shifts from the blank were 0.165 V off, where predicting no shift gives 0.166, though the three came out in the measured order. From the stack with no layer, which wasn't the check's zero, they were 0.05 V off. The measured values were interpolated or scaled from other doses, and the other elements and quantities are unchecked at this one. No measured shift was compared for Ga.", "limits": "There is no silicon channel, gate metal or fixed charge, and the layer was put at the interface by hand. The potentials have no explicit long-range electrostatics. PET-MAD's energies favour large dipoles more than r²SCAN's do, so it probably exaggerates differences between layers. The slab's free faces can set its gap. The melt's height is fixed by an assumed volume for each oxide, which the added thickness mostly repeats.", "note": "This is one small glass. Its step scatters from glass to glass by 0.6 to 1.2 V, depending on the layer, so only the mean of many is a prediction. A state's shares are as the DFT code divides it among the atoms, and another division would give other shares.", "zero_of_the_shifts": "The blank only adds HfO₂ to HfO₂, which should shift nothing, yet its vacuum step lies 0.21 ± 0.05 V from that of the stack with no layer, for an unknown cause. So the zero of these shifts is unsure by about that much, and those from the blank were mostly more negative than the measured ones.", "threshold_shift_of_all_cells_V": {"mean": 0.1, "standard_error": 0.074, "cells": 126, "mean_from_the_stack_with_no_layer": 0.311}, "r2SCAN": {"vacuum_step_hafnia_less_silica_eV": -1.82, "slab_gap_eV": 4.358, "highest_filled_state_shares": {"Si": 0.02, "O": 0.96, "Hf": 0.0, "Ga": 0.02}, "lowest_empty_state_shares": {"Si": 0.01, "O": 0.45, "Hf": 0.44, "Ga": 0.1}, "threshold_shift_V": 0.482, "largest_force_left_eV_per_angstrom": 0.069, "dopants": {"Ga": {"effective_coordination_number": 4.15, "oxygen_bond_angstrom": 1.886, "share_of_its_oxygens_on_Si": 0.56, "share_of_its_oxygens_on_Hf": 0.5}}, "Si_O_Si_bridges": 42, "oxygens_on_one_Si": 12, "O_O_bonds": 0}, "structure_from_the_learned_potentials": {"cell_angstrom": [10.5, 10.5, 28.0], "elements": "Si O O O O Si Si O O O Si O Si O O Si Si O Si Si O O O O O O O Si O O Si O O O O O O O Si O Si Si O O Si O Si O O O O Si O O O O Si O O O Si O O Si O O Si O O Si Si Si O O O O Hf O O Hf Hf O O O O O Hf O O O O O Hf O O O Hf O O O O O O Hf O O Hf Hf Hf O O O O O Hf O O Hf Hf Hf O O Hf O O Hf O O O O Hf Hf O O Hf O Hf O Hf Hf O Hf Hf O O Ga O Ga O O Ga O O Ga", "tags": "1111101001001000110101010100110100111100100110101001001000011110010110111121112112111211121211222122111121221212211111122222212121221122221222221111111111", "positions_angstrom": [[4.343, 3.807, 13.242], [6.728, 8.233, 12.53], [1.861, 6.797, 12.587], [5.557, 10.367, 12.349], [5.792, 4.321, 12.888], [1.683, 9.349, 6.109], [9.221, 6.78, 9.782], [3.358, 4.165, 8.704], [4.925, 0.256, 5.866], [8.366, 7.902, 10.591], [9.61, 0.079, 6.293], [5.833, 0.377, 8.333], [1.137, 0.453, 14.023], [0.012, 7.313, 8.985], [5.95, 8.423, 5.537], [5.747, 9.278, 8.603], [8.133, 2.428, 10.284], [0.514, 4.44, 12.776], [7.364, 8.308, 6.381], [3.296, 1.724, 11.466], [2.105, 6.207, 7.952], [9.765, 5.851, 10.957], [8.967, 1.576, 6.115], [8.275, 3.504, 13.221], [4.511, 8.769, 7.658], [5.552, 8.888, 10.142], [7.072, 8.589, 7.964], [4.584, 9.181, 6.063], [7.166, 1.433, 11.204], [0.877, 10.085, 12.627], [1.116, 0.447, 8.414], [1.892, 2.543, 11.654], [8.209, 4.13, 6.805], [3.106, 8.949, 5.386], [4.849, 0.361, 16.647], [3.213, 4.629, 12.461], [4.243, 2.252, 12.674], [4.166, 8.047, 12.23], [8.014, 2.541, 7.037], [8.266, 6.064, 8.706], [8.013, 7.409, 12.103], [0.682, 6.831, 7.58], [0.907, 7.991, 6.502], [8.324, 0.078, 13.06], [5.468, 8.885, 11.761], [1.533, 2.036, 8.399], [6.904, 0.753, 12.687], [8.243, 2.182, 8.609], [1.601, 4.86, 10.353], [2.145, 10.183, 7.421], [6.48, 2.259, 6.629], [1.673, 9.938, 11.235], [10.131, 0.107, 7.85], [10.202, 5.732, 6.924], [3.087, 0.153, 11.563], [7.892, 6.78, 6.212], [8.597, 5.654, 7.156], [3.987, 2.076, 7.439], [8.492, 9.428, 5.973], [9.611, 2.376, 10.935], [1.797, 4.161, 11.796], [3.521, 6.472, 10.249], [7.402, 3.865, 10.686], [5.31, 1.259, 7.07], [0.48, 10.253, 5.415], [3.795, 2.028, 9.983], [3.064, 2.584, 8.637], [0.985, 0.108, 9.969], [2.002, 8.466, 10.722], [2.675, 5.5, 9.272], [2.908, 7.366, 11.487], [7.295, 4.338, 12.252], [7.071, 0.115, 18.797], [4.017, 3.547, 14.827], [1.969, 9.258, 20.801], [9.401, 8.228, 17.579], [7.431, 9.179, 17.212], [0.216, 0.177, 18.908], [8.968, 9.258, 20.799], [4.563, 1.513, 14.99], [3.577, 9.289, 17.504], [3.72, 8.932, 22.613], [8.933, 0.191, 17.008], [1.895, 2.968, 16.897], [0.221, 5.552, 18.918], [1.965, 1.285, 20.599], [0.247, 4.158, 17.36], [3.716, 7.798, 18.857], [3.758, 5.301, 18.919], [5.468, 4.006, 20.799], [5.552, 2.77, 16.709], [8.969, 4.01, 20.802], [5.432, 6.764, 18.452], [0.218, 2.744, 18.801], [3.718, 1.239, 22.553], [0.217, 6.491, 22.564], [3.72, 10.371, 21.083], [9.355, 7.685, 13.081], [7.219, 6.49, 22.559], [1.97, 4.01, 20.798], [5.398, 8.379, 17.084], [7.838, 8.792, 15.368], [3.769, 0.116, 18.986], [5.444, 1.468, 18.39], [0.221, 3.68, 22.612], [7.219, 7.757, 18.67], [5.468, 7.786, 22.189], [0.218, 10.373, 21.084], [7.214, 4.054, 17.267], [7.217, 3.68, 22.614], [1.698, 8.203, 17.506], [0.218, 8.934, 22.612], [8.966, 1.286, 20.602], [3.755, 2.666, 18.589], [3.686, 4.166, 17.164], [5.483, 5.339, 16.966], [0.293, 1.818, 13.941], [8.938, 1.55, 18.462], [8.892, 6.573, 18.519], [8.968, 7.786, 22.19], [8.97, 6.537, 20.605], [3.72, 6.49, 22.561], [5.468, 2.534, 22.189], [5.466, 1.285, 20.603], [0.218, 1.24, 22.556], [1.959, 1.614, 18.482], [7.217, 8.931, 22.614], [2.04, 0.203, 17.05], [5.466, 6.533, 20.606], [9.0, 2.961, 16.965], [8.968, 2.535, 22.188], [1.968, 7.787, 22.193], [7.152, 2.646, 18.702], [7.218, 5.273, 18.926], [0.219, 5.125, 21.09], [5.469, 9.256, 20.797], [3.719, 5.124, 21.088], [7.219, 1.239, 22.56], [0.272, 9.63, 17.107], [7.219, 5.122, 21.087], [1.967, 6.537, 20.608], [1.969, 2.535, 22.185], [7.22, 10.373, 21.086], [3.718, 3.681, 22.613], [2.708, 0.663, 14.447], [0.131, 6.331, 12.452], [2.017, 5.433, 17.054], [2.17, 6.631, 18.566], [7.603, 5.902, 12.346], [8.93, 5.374, 16.929], [9.035, 9.344, 14.16], [6.287, 1.453, 14.062], [0.229, 9.875, 15.001], [9.866, 2.776, 12.71]]}, "structure_after_r2SCAN": {"cell_angstrom": [10.5, 10.5, 28.0], "elements": "Si O O O O Si Si O O O Si O Si O O Si Si O Si Si O O O O O O O Si O O Si O O O O O O O Si O Si Si O O Si O Si O O O O Si O O O O Si O O O Si O O Si O O Si O O Si Si Si O O O O Hf O O Hf Hf O O O O O Hf O O O O O Hf O O O Hf O O O O O O Hf O O Hf Hf Hf O O O O O Hf O O Hf Hf Hf O O Hf O O Hf O O O O Hf Hf O O Hf O Hf O Hf Hf O Hf Hf O O Ga O Ga O O Ga O O Ga", "tags": "1111101001001000110101010100110100111100100110101001001000011110010110111121112112111211121211222122111121221212211111122222212121221122221222221111111111", "positions_angstrom": [[4.408, 3.638, 13.194], [6.671, 7.986, 12.488], [1.885, 6.669, 12.575], [5.627, 10.219, 12.438], [5.861, 4.21, 12.957], [1.683, 9.349, 6.109], [9.244, 6.728, 9.781], [3.358, 4.165, 8.704], [4.925, 0.256, 5.866], [8.368, 7.796, 10.626], [9.61, 0.079, 6.293], [5.833, 0.377, 8.333], [1.187, 0.31, 13.94], [0.012, 7.313, 8.985], [5.95, 8.423, 5.537], [5.747, 9.278, 8.603], [8.16, 2.344, 10.27], [0.557, 4.32, 12.762], [7.364, 8.308, 6.381], [3.33, 1.623, 11.407], [2.105, 6.207, 7.952], [9.814, 5.74, 10.894], [8.967, 1.576, 6.115], [8.343, 3.322, 13.253], [4.511, 8.769, 7.658], [5.55, 8.874, 10.146], [7.072, 8.589, 7.964], [4.584, 9.181, 6.063], [7.194, 1.281, 11.11], [0.896, 10.024, 12.522], [1.116, 0.447, 8.414], [1.934, 2.44, 11.653], [8.209, 4.13, 6.805], [3.106, 8.949, 5.386], [4.927, -0.107, 16.348], [3.289, 4.491, 12.431], [4.359, 2.105, 12.566], [4.128, 8.014, 12.242], [8.014, 2.541, 7.037], [8.266, 6.064, 8.706], [8.032, 7.26, 12.125], [0.682, 6.831, 7.58], [0.907, 7.991, 6.502], [8.42, -0.085, 12.907], [5.472, 8.77, 11.76], [1.533, 2.036, 8.399], [7.007, 0.624, 12.601], [8.243, 2.182, 8.609], [1.638, 4.806, 10.366], [2.145, 10.183, 7.421], [6.48, 2.259, 6.629], [1.713, 9.851, 11.163], [10.131, 0.107, 7.85], [10.202, 5.732, 6.924], [3.15, 0.044, 11.442], [7.892, 6.78, 6.212], [8.597, 5.654, 7.156], [3.987, 2.076, 7.439], [8.492, 9.428, 5.973], [9.64, 2.277, 10.918], [1.85, 4.065, 11.786], [3.555, 6.428, 10.256], [7.422, 3.752, 10.746], [5.31, 1.259, 7.07], [0.48, 10.253, 5.415], [3.819, 2.009, 9.95], [3.064, 2.584, 8.637], [1.001, 0.056, 9.944], [1.98, 8.357, 10.696], [2.675, 5.5, 9.272], [2.903, 7.294, 11.488], [7.366, 4.195, 12.317], [7.108, -0.366, 18.53], [4.023, 3.265, 14.73], [2.011, 8.769, 20.498], [9.427, 7.745, 17.256], [7.467, 8.721, 16.971], [0.272, -0.302, 18.636], [9.01, 8.769, 20.496], [4.693, 1.193, 14.781], [3.636, 8.809, 17.19], [3.761, 8.443, 22.31], [8.98, -0.266, 16.766], [1.945, 2.496, 16.627], [0.244, 5.049, 18.613], [2.007, 0.797, 20.296], [0.286, 3.669, 17.039], [3.756, 7.322, 18.543], [3.805, 4.839, 18.64], [5.51, 3.518, 20.496], [5.563, 2.304, 16.44], [9.011, 3.521, 20.5], [5.481, 6.288, 18.157], [0.259, 2.266, 18.494], [3.76, 0.75, 22.251], [0.259, 6.002, 22.261], [3.762, 9.882, 20.78], [9.421, 7.566, 13.024], [7.26, 6.001, 22.256], [2.011, 3.521, 20.495], [5.459, 7.903, 16.809], [7.821, 8.509, 15.089], [3.832, -0.382, 18.686], [5.478, 0.985, 18.106], [0.263, 3.191, 22.31], [7.268, 7.263, 18.396], [5.51, 7.297, 21.886], [0.259, 9.884, 20.781], [7.261, 3.594, 16.943], [7.259, 3.191, 22.312], [1.731, 7.726, 17.233], [0.259, 8.445, 22.31], [9.008, 0.797, 20.3], [3.802, 2.183, 18.313], [3.71, 3.707, 16.893], [5.53, 4.873, 16.683], [0.341, 1.683, 13.945], [8.975, 1.107, 18.178], [8.936, 6.086, 18.207], [9.01, 7.297, 21.887], [9.011, 6.048, 20.302], [3.762, 6.001, 22.258], [5.51, 2.046, 21.886], [5.508, 0.796, 20.3], [0.26, 0.751, 22.253], [2.013, 1.14, 18.194], [7.258, 8.442, 22.311], [2.099, -0.274, 16.782], [5.508, 6.044, 20.303], [9.042, 2.49, 16.668], [9.01, 2.046, 21.886], [2.009, 7.298, 21.89], [7.184, 2.171, 18.378], [7.281, 4.78, 18.62], [0.261, 4.636, 20.787], [5.511, 8.768, 20.494], [3.761, 4.635, 20.785], [7.261, 0.75, 22.257], [0.323, 9.158, 16.88], [7.261, 4.633, 20.784], [2.009, 6.048, 20.305], [2.01, 2.046, 21.882], [7.262, 9.884, 20.783], [3.76, 3.192, 22.31], [2.765, 0.477, 14.278], [0.152, 6.201, 12.41], [2.055, 4.969, 16.775], [2.219, 6.159, 18.273], [7.761, 5.735, 12.455], [8.955, 4.91, 16.607], [9.097, 9.208, 14.046], [6.47, 1.384, 13.959], [0.289, 9.664, 14.845], [9.934, 2.631, 12.688]]}, "run_times": ["melt and quench of 2 cells with the learned potential PET-MAD, 64 runs (154 atoms): 1,950 to 4,652 s each on 4 vCPUs (AMD EPYC, Intel Xeon).", "r²SCAN relaxation, 128 runs (154 atoms): 86 to 663 s each on 16 vCPUs (AMD EPYC, Intel Xeon).", "HSE06 single point, 4 runs (154 atoms): 330 to 685 s each on 16 vCPUs (AMD EPYC, Intel Xeon)."]}